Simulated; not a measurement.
{"formula": "GaSb", "space_group": "F-43m", "property": "a dopant's or impurity's charge states, levels and formation energy", "of": {"defect": "Ca on Ga's site"}, "series": ["Guests on Ga's site in GaSb (F-43m)", "Ca on Ga's site in different crystals"], "results": {"r²SCAN+rVV10": {"method": {"name": "r²SCAN+rVV10 supercell at one k-point, searched from several starting structures in PBEsol, corrected for its size, and set against HSE06's band edges, with the energies of the states that are stable or nearly so from a larger supercell of 128 atoms at four k-points", "program": "VASP 6.6.1 for the supercells and the alignment of the band edges, and our DFT code for the host's permittivities, gap in HSE06 and competing phases, with our own scripts for the search, the relaxations and the size correction", "known_error": "As it's run here, 23 levels of single acceptors were 0.20 eV from measured ones on average, or 48% of their mean depth, and mostly too deep. It gave no value for 1 more, which may be the harder ones. The tests of the method as it's run here weren't blind: the calculation, and our rules for which values count, were refined after results on those cases had been seen, though nothing was fitted to them. With earlier builds and no larger supercell, a blind test missed our pass mark on 15 acceptors, whose depths were 0.20 eV from measured ones on average (75% of the mean depth), and mostly too large. Formation energies were checked only for 8 interstitial 3d metals in Si, and were 0.43 eV (16%) from measured ones on average, and mostly too low.", "formation_energies": "They are VASP's, all lowered by 0.01 eV, which is our DFT code's difference from it on single points at a charge of −1, each with its own elements. That is because VASP's PAW files here are lighter."}, "values": {"host_band_gap_in_HSE06_eV": 0.88, "stable_charges": [-1], "further_charges_may_be_stable": true, "transition_levels": [], "formation_energy_with_fermi_level_at_valence_band_top_eV": {"-1": 2.38}, "formation_energy_with_fermi_level_in_mid_gap_eV": 1.94, "growth_for_these_energies": {"favours_the_defect": "most", "chemical_potentials_from_elements_at_0_K_eV": {"Ca": -2.2, "Ga": -0.42}, "in_equilibrium_with": ["elemental Sb", "solid Ca₅Ga₂Sb₆ from the Materials Project"]}}, "bader_charges": {"method": "Bader's partition of r²SCAN+rVV10's density in our DFT code, on VASP's structures and spins, in units of e. They are usually much smaller than formal charges.", "by_the_cell's_charge": {"+1": {"guest": 1.38, "atom_that_it_replaces": 0.37, "nearest_neighbours": [{"element": "Ga", "count": 1, "mean_charge": 0.33, "in_the_perfect_crystal": 0.37}, {"element": "Sb", "count": 4, "mean_charge": -0.52, "in_the_perfect_crystal": -0.37}]}, "−1": {"guest": 1.32, "atom_that_it_replaces": 0.37, "nearest_neighbours": [{"element": "Ga", "count": 3, "mean_charge": 0.22, "in_the_perfect_crystal": 0.37}, {"element": "Sb", "count": 6, "mean_charge": -0.53, "in_the_perfect_crystal": -0.37}]}}}, "second_code": {"method": "Our DFT code repeated the stable states in r²SCAN+rVV10 as single points on VASP's structures and spins, with its own PAW files and its own energies of the elements. It then searched each for a lower electronic state, with the spin free and the atoms held. The structures, the band edges, any change in a larger supercell and any hydrogen-like estimate are taken from the first calculation, so those aren't checked.", "formation_energy_from_the_elements_in_mid_gap": {"VASP_eV": 0.17, "dft_eV": 0.15, "difference_as_percent": -8.4}, "search_by_charge": {"+1": "It found no state more than 0.05 eV lower.", "−1": "It found no state more than 0.05 eV lower."}}}, "HSE06": {"method": {"name": "HSE06 supercell at one k-point, with the atoms relaxed from where r²SCAN+rVV10 left them after a search in PBEsol, and corrected for its size, with r²SCAN+rVV10's changes of energy in a larger supercell of 128 atoms at four k-points", "program": "Our DFT code, after the semilocal runs in VASP 6.6.1, with our own scripts for the search, the relaxations and the size correction", "known_error": "As it's run here, 22 levels of single acceptors were 0.12 eV from measured ones on average, or 29% of their mean depth. It gave no value for 2 more, which may be the harder ones. The tests of the method as it's run here weren't blind: the calculation, and our rules for which values count, were refined after results on those cases had been seen, though nothing was fitted to them."}, "values": {"host_band_gap_eV": 0.88, "stable_charges": [0, -1], "transition_levels": [{"charges": "0/-1", "above_valence_band_eV": 0.02, "below_conduction_band_eV": 0.86, "doubt": "Its hole may be widely spread, which in so small a cell makes it too deep"}]}}, "DD-RSH-CAM": {"method": {"name": "DD-RSH-CAM supercell at one k-point, with the atoms relaxed from where r²SCAN+rVV10 left them after a search in PBEsol, and corrected for its size, with r²SCAN+rVV10's changes of energy in a larger supercell of 128 atoms at four k-points", "program": "Our DFT code, after the semilocal runs in VASP 6.6.1, with our own scripts for the search, the relaxations and the size correction", "known_error": "As it's run here, 20 levels of single acceptors were 0.53 eV from measured ones on average, or 122% of their mean depth, and mostly too deep. We count that as a miss. It gave no value for 4 more, which may be the harder ones. The tests of the method as it's run here weren't blind: the calculation, and our rules for which values count, were refined after results on those cases had been seen, though nothing was fitted to them."}, "values": {"host_band_gap_eV": 1.01, "stable_charges": [0, -1], "transition_levels": [{"charges": "0/-1", "rests_on": "a hydrogen-like model with r²SCAN's band mass", "above_valence_band_eV": 0.02, "below_conduction_band_eV": 1.0, "kind": "shallow acceptor"}]}}}, "agreement": "The functionals r²SCAN+rVV10, HSE06 and DD-RSH-CAM agree that this defect can turn negative (an acceptor level), but not on its charges: in r²SCAN+rVV10 it is stable at a charge of −1; in HSE06 and DD-RSH-CAM at 0 and −1. A level counts here however deep it is, and needn't dope the crystal. In r²SCAN+rVV10 a state at a disputed charge isn't counted, so that difference may not be real. Further charges may be stable in r²SCAN+rVV10. The one level that can be compared is (0/−1): HSE06 and DD-RSH-CAM put it 2% and 2% of the way up their gaps, and differ by under 1% of the gap. In DD-RSH-CAM it is taken as shallow, with a hydrogen-like model's depth. These results aren't independent: the hybrids start from r²SCAN+rVV10's structures and spins, or from each other's, and try no other charge, and r²SCAN+rVV10 takes HSE06's band edges.", "formation_energy_from_the_elements_in_mid_gap": {"about": "The guest comes from its element at 0 K, and any atom that it replaces returns to its own, so no compound limits their chemical potentials. The Fermi level is in the middle of HSE06's gap, and each method has its own lowest charge there. The elements have r²SCAN's structures and magnetic orders in each method, but for weak moments and moves worth under 0.05 eV, and any change that r²SCAN found in a larger supercell is added in each. Unless it's noted otherwise, the r²SCAN and rev-vdW-DF2 values are VASP's, shifted by our DFT code's difference from it on single points in r²SCAN. The HSE06 value comes from the same code and supercells as its levels, with no dispersion forces. The rev-vdW-DF2 value comes from single points in VASP on r²SCAN's structures and spins, at each charge within 0.5 eV of the lowest in r²SCAN. HSE06's and rev-vdW-DF2's formation energies haven't been checked against measurements.", "r²SCAN+rVV10": {"program": "VASP, shifted towards our DFT code", "charge": -1, "energy_eV": 0.15}, "HSE06": {"program": "our DFT code", "charge": -1, "energy_eV": 0.49, "by_charge_with_fermi_level_at_valence_band_top_eV": {"0": 0.91, "−1": 0.93}}, "rev-vdW-DF2": {"program": "VASP, shifted towards our DFT code", "charge": -1, "energy_eV": -0.1}, "agreement": {"on_the_sign": "too near zero to tell", "spread_eV": 0.59, "spread_as_percent_of_the_mean_size": 239}}, "explaining_quantities": {"about": "These are for the first supercell, and the charges that came out stable, except those whose energy is only an estimate. Each functional relaxes from the last one's structure, and stops once it's predicted to gain under 8 meV more (16 in r²SCAN, after its first step), so distances may be a few hundredths of an Å off its own minimum, or still the last one's. One k-point can split bonds that should be equal, by as much as 6% for a soft centre in a narrow gap, and so a splitting of that size doesn't show a real distortion. A guest's move off its site may be false too. Orbitals are Kohn–Sham ones at the supercell's one k-point, which misses the band edges, and count from that functional's own valence-band top with no correction for the cell's charge, so they aren't transition levels. The nearest atoms needn't all be bonded.", "host_band_edges_on_r²SCAN+rVV10's_structure_with_the_mean_potentials_aligned": {"r²SCAN+rVV10": {"valence_band_top_eV": 0.0, "conduction_band_bottom_eV": 0.5}, "HSE06": {"valence_band_top_eV": -0.2, "conduction_band_bottom_eV": 0.67}}, "host_static_permittivity_in_r²SCAN_principal_values": [16.3, 16.3, 16.3], "r²SCAN+rVV10": {"moments_and_shares": "within VASP's atomic spheres", "nearest_atoms_of_the_replaced_atom_Å": {"Sb": [2.64, 2.64, 2.64, 2.64]}, "by_charge": {"+1": {"is_settled": false, "nearest_atoms_Å": {"Sb": [2.97, 2.98, 3.17, 3.19, 3.64, 3.66], "Ga": [3.61, 3.63, 3.65, 3.67]}, "guest_off_its_site_Å": 1.32, "largest_move_of_a_host_atom_Å": 0.84, "the_cell's_moment_μB": 0, "highest_filled_orbital": {"eV": -0.36, "percent_on_the_guest": 1}, "lowest_empty_orbital": {"eV": 0.52, "percent_on_the_guest": 3}}, "-1": {"nearest_atoms_Å": {"Sb": [2.94, 2.94, 2.96, 3.23, 3.26, 3.27], "Ga": [2.97, 2.97, 3.0]}, "guest_off_its_site_Å": 2.26, "largest_move_of_a_host_atom_Å": 0.63, "the_cell's_moment_μB": 0, "highest_filled_orbital": {"eV": -0.01, "percent_on_the_guest": 2}, "lowest_empty_orbital": {"eV": 1.21, "percent_on_the_guest": 1}}}}, "HSE06": {"moments_and_shares": "Hirshfeld's and Voronoi's, in our DFT code", "nearest_atoms_of_the_replaced_atom_Å": {"Sb": [2.64, 2.64, 2.64, 2.64]}, "by_charge": {"0": {"nearest_atoms_Å": {"Sb": [2.92, 2.93, 3.04, 3.08], "Ga": [3.6]}, "guest_off_its_site_Å": 1.08, "largest_move_of_a_host_atom_Å": 1.09, "the_cell's_moment_μB": 1, "moment_on_the_guest_μB": 0.06, "highest_filled_orbital": {"eV": 0.0, "percent_on_the_guest": 4}, "lowest_empty_orbital": {"eV": 0.53, "percent_on_the_guest": 6}}, "-1": {"nearest_atoms_Å": {"Sb": [2.93, 2.93, 2.95, 3.23, 3.26, 3.26], "Ga": [2.98, 2.99, 3.01]}, "guest_off_its_site_Å": 2.24, "largest_move_of_a_host_atom_Å": 0.63, "the_cell's_moment_μB": 0, "highest_filled_orbital": {"eV": -0.05, "percent_on_the_guest": 2}, "lowest_empty_orbital": {"eV": 1.62, "percent_on_the_guest": 2}}}}, "DD-RSH-CAM": {"moments_and_shares": "Hirshfeld's and Voronoi's, in our DFT code", "nearest_atoms_of_the_replaced_atom_Å": {"Sb": [2.64, 2.64, 2.64, 2.64]}, "by_charge": {"-1": {"nearest_atoms_Å": {"Sb": [2.93, 2.93, 2.95, 3.22, 3.24, 3.25], "Ga": [2.99, 2.99, 3.01]}, "guest_off_its_site_Å": 2.25, "largest_move_of_a_host_atom_Å": 0.7, "the_cell's_moment_μB": 0, "highest_filled_orbital": {"eV": -0.02, "percent_on_the_guest": 2}, "lowest_empty_orbital": {"eV": 1.58, "percent_on_the_guest": 4}}}}}, "structure": {"host": {"relaxed_in": "r²SCAN+rVV10", "relaxed_by": "our DFT code", "cell": {"a": 6.105}, "sites": [["Ga", "4a", 0, 0, 0], ["Sb", "4c", 0.25, 0.25, 0.25]], "starting_structure": "a calculated one from the Materials Project"}, "defect_in_r²SCAN+rVV10": {"supercell_vectors_Å": [[9.157, 0.0, -9.157], [0.0, 9.157, -9.157], [9.157, 9.157, 0.0]], "the_16_nearest_atoms_from_the_guest_by_charge_Å": {"+1, not settled": [["Sb", 2.11, -0.32, -2.06], ["Sb", -2.07, -0.36, 2.11], ["Sb", -1.3, 2.57, -1.33], ["Sb", 1.37, 2.56, 1.33], ["Ga", -3.17, -1.72, 0.09], ["Ga", 0.15, -1.7, -3.21], ["Sb", -1.39, -3.04, -1.44], ["Ga", -0.05, -1.7, 3.23], ["Sb", 1.48, -3.02, 1.44], ["Ga", 3.26, -1.69, -0.09], ["Ga", -2.96, 1.4, -3.0], ["Ga", 3.06, 1.41, 3.01], ["Ga", 0.05, -4.73, 0.01], ["Sb", -4.55, -0.16, -1.53], ["Sb", -1.48, -0.16, -4.59], ["Ga", -3.19, 1.72, 3.22]], "-1": [["Sb", -0.23, -0.15, 2.92], ["Sb", 2.93, -0.15, -0.22], ["Sb", -0.11, 2.95, -0.11], ["Ga", 1.51, -1.78, -1.84], ["Ga", -1.85, -1.79, 1.5], ["Ga", -1.78, 1.61, -1.79], ["Sb", -0.21, -3.22, -0.21], ["Sb", -3.25, -0.15, -0.22], ["Sb", -0.21, -0.15, -3.26], ["Sb", 2.43, 2.56, 2.42], ["Ga", 1.25, -1.73, 4.38], ["Ga", 4.38, -1.73, 1.25], ["Ga", 4.39, 1.31, -1.79], ["Ga", -1.8, 1.31, 4.39], ["Ga", 1.28, 4.43, -1.75], ["Ga", -1.75, 4.43, 1.28]]}}}, "notes": {"on all the methods": ["Charges from +1 to −1 were calculated, in a supercell of 54 atoms whose images lie 12.9 Å apart. There, at one mean-value k-point, away from Γ, VASP relaxed 51 defect structures with PBEsol, and then, with r²SCAN+rVV10, the best at each charge that the defect held. A relaxation stops, often at its first step in the second functional, once it is predicted to gain under 4 meV more in the first or 8 meV in the second (16 after its first step), and that gain is counted. One that runs out of steps may have up to 50 meV left. The size correction (after Kumagai and Oba) uses a static permittivity of 16.3. Across a direct gap of only 0.53 eV that permittivity may be too large, and so the correction too small. Of the structures in PBEsol, 36 began from random distortions, at charges of +1, 0 and −1, and six of these came to no usable end. Where PBEsol left other forms near the best there, the lowest few were relaxed in r²SCAN+rVV10 too. Last, four in PBEsol began from the best structure of a nearby charge. That stage found no clearly lower state that is counted. Since the first supercell's size can decide between close structures, one more of them, at a charge of −1, was relaxed in r²SCAN+rVV10 in a larger one too. No clearly lower state came of that.", "At a charge of −1 it has moved so far that it is really an interstitial beside a vacancy.", "At a charge of +1 the larger supercell changed the energy by far more than is usual, so the two cells may have relaxed to different structures, and the energies and levels there are less sure.", "Only the nearest neighbours are listed, so longer bonds may be left out.", "Every value leaves out spin–orbit coupling, which in r²SCAN+rVV10 narrows the host's gap by 0.22 eV (42%).", "The host was relaxed with its symmetry kept. On a coarser k-mesh that both codes took, VASP's gap with the supercell's PAW files differs from our DFT code's in HSE06 by +0.007 eV (+0.8%), and in DD-RSH-CAM by +0.060 eV (+5.9%). The conduction-band bottom is set by our DFT code's gap, so depths below it from VASP's cells would change by as much against VASP's own.", "DD-RSH-CAM's share of exact exchange comes from the electronic permittivity in r²SCAN, and wasn't made self-consistent. Fitted to the screening in the random-phase approximation on r²SCAN's bands, its inverse range is 1.16 Å⁻¹.", "The search can still miss a lower structure. In 91 settled defects of a random sample, twelve further random starting structures at each charge that they held lowered the least energy at some Fermi level by over 0.1 eV in 11, in r²SCAN's first supercell. The median of those falls was 0.4 eV (17% of the gap), and the largest 1.9 eV. Counting unstable charges too, 27 of 424 states fell by over 0.1 eV. This record's values include no such further random structures.", "To scale any error here, 0.1 eV is 11% of this crystal's gap in HSE06. The tests and other runs of ours that the methods' notes cite mostly used earlier builds of the programs."], "on r²SCAN+rVV10": ["Aligned by the mean electrostatic potential, HSE06's valence-band top lies 0.20 eV below r²SCAN+rVV10's, and its conduction-band bottom 0.18 eV above r²SCAN+rVV10's, whose gap is 0.50 eV with the supercell's settings. Unless it is said below, a deep level stays put while those edges move, so its depth changes by that edge's shift.", "With r²SCAN+rVV10, VASP also relaxed the states that are stable or nearly so in a larger supercell, of 128 atoms whose images lie 17.3 Å apart, and corrected them likewise. That changed their energies by +0.60 eV at +1, +0.20 eV at 0 and +0.20 eV at −1. In that cell they and the perfect crystal were last relaxed with four k-points in place of one, which by itself changed their energies by up to 0.23 eV, except that a state with a trapped or a widely spread carrier kept one, and takes that change from a state without it. The results include those changes, while the structures are the first cell's. Any other charge takes the change of the nearest one that was repeated. Counting from the valence-band top, the first cell alone gave (+1/−1) at 0.24 eV. Not all of that is settled. A still larger cell might move (+1/−1) and the formation energy by up to as much again, either way.", "At a charge of −1, it has 6 Sb at 2.94 to 3.27 Å and 3 Ga at 2.97 to 3.00 Å, where Ga had 4 Sb at 2.64 Å (of which 1 Sb is now 4.28 Å away), and lies 2.3 Å off the site. At a charge of +1, it has 4 Sb at 2.97 to 3.19 Å and 1 Ga at 3.61 Å, where Ga had 4 Sb at 2.64 Å, and lies 1.3 Å off the site, and 2 Sb atoms have moved 0.8 Å away from the defect's site.", "The energy at a charge of +1 turns on whether one of its orbitals shifts with a band edge from r²SCAN to HSE06, so neither that nor its levels are settled. Whether a charge more positive than −1 is stable isn't known, since that turns on an energy that this method can't give.", "These numbers aren't settled, and are only for information. With the Fermi level at the valence-band top, the formation energy came out at 2.30 eV at a charge of +1. Counted from the valence-band top, the runs put the level (+1/−1) at 0.04 eV.", "The chemical potentials rest on energies at 0 K in r²SCAN+rVV10, by our DFT code, of the elements, the host and any competing phases, each relaxed within its symmetry and searched for lower magnetic states in small cells. Those phases were picked from lists of known and predicted crystals by earlier calculations and learned potentials' estimates, so one may have been missed. Unmeasured cells that seem to be only the host with a little of the guest weren't counted.", "This Ca has no valence electron left to give once the defect's charge is −1, so at +1 the further holes are on the host's atoms."], "on HSE06": ["Our DFT code then relaxed the perfect cell and three of the defect's structures in HSE06, on the same lattice but without dispersion forces. The perfect cell's atoms hardly moved. The valence-band top is the perfect cell's highest level, moved by HSE06's step from its k-point to the true top, and the gap of 0.9 eV is HSE06's by our DFT code.", "A carrier is widely spread in the hybrid. In so small a cell such a hole's exchange with itself and the size correction tend to make its level too deep, and it may really be shallow.", "At each structure's end our DFT code searched for a lower electronic state, with the net spin free. The atoms were held in that search, so it can miss a state that is lower only once they have moved. For the states that count it found none more than 0.03 eV lower.", "With r²SCAN+rVV10, VASP also relaxed the states that are stable or nearly so in a larger supercell, of 128 atoms whose images lie 17.3 Å apart, and corrected them likewise. That changed their energies by +0.60 eV at +1, +0.20 eV at 0 and +0.20 eV at −1. In that cell they and the perfect crystal were last relaxed with four k-points in place of one, which by itself changed their energies by up to 0.23 eV, except that a state with a trapped or a widely spread carrier kept one, and takes that change from a state without it. HSE06 wasn't run in that cell, and its energies at those charges are given the same changes. A still larger cell might move a level by up to as much again, either way. Any other charge takes the change of the nearest one that was repeated.", "As the Fermi level rises through the gap, the defect's charge goes from 0 to −1. (0/−1) lies 0.02 eV above the valence-band top and 0.86 eV below the conduction-band bottom. No positive state was found to be stable in the gap (though the crossing (+1/0) lies only 0.11 eV inside the valence band).", "Counting from the valence-band top, the study from r²SCAN+rVV10's energies, in the same gap, has (+1/−1) at 0.04 eV. Not all of that study's levels are settled.", "At a charge of −1, it has 6 Sb at 2.93 to 3.26 Å and 3 Ga at 2.98 to 3.01 Å, where Ga had 4 Sb at 2.64 Å (of which 1 Sb is now 4.26 Å away), and lies 2.2 Å off the site. At a charge of 0, with one unpaired electron and 49% of the atoms' spin on three Sb, it has 4 Sb at 2.92 to 3.08 Å, where Ga had 4 Sb at 2.64 Å, and lies 1.1 Å off the site, and one Sb atom has moved 1.1 Å away from the defect's site.", "The defect's own relaxation in HSE06 gained 0.02 eV at +1, 0.04 eV at 0 and 0.00 eV at −1. At a charge of 0 a carrier has a wide orbital, which in so small a cell gains up to 0.09 eV too much by exchange with itself, so it may be bound that much less."], "on DD-RSH-CAM": ["Our DFT code then relaxed the perfect cell and three of the defect's structures in DD-RSH-CAM, on the same lattice but without dispersion forces. The perfect cell's atoms hardly moved. The valence-band top is the perfect cell's highest level, moved by DD-RSH-CAM's step from its k-point to the true top, and the gap of 1.0 eV is DD-RSH-CAM's by our DFT code. DD-RSH-CAM's share of exact exchange falls from 100% at short range to 7% at long range, which is the inverse of the crystal's electronic permittivity, and is half way between at 0.4 Å.", "At each structure's end our DFT code searched for a lower electronic state, with the net spin free. The atoms were held in that search, so it can miss a state that is lower only once they have moved. For the states that count it found none more than 0.03 eV lower.", "With r²SCAN+rVV10, VASP also relaxed the states that are stable or nearly so in a larger supercell, of 128 atoms whose images lie 17.3 Å apart, and corrected them likewise. That changed their energies by +0.60 eV at +1, +0.20 eV at 0 and +0.20 eV at −1. In that cell they and the perfect crystal were last relaxed with four k-points in place of one, which by itself changed their energies by up to 0.23 eV, except that a state with a trapped or a widely spread carrier kept one, and takes that change from a state without it. DD-RSH-CAM wasn't run in that cell, and its energies at those charges are given the same changes. A still larger cell might move a level by up to as much again, either way. Any other charge takes the change of the nearest one that was repeated.", "As the Fermi level rises through the gap, the defect's charge goes from 0 to −1. (0/−1) is shallow: no deeper state of its hole was found, and a hydrogen-like model with a calculated band mass of 0.31 free-electron masses binds it by roughly 0.016 eV. No positive state was found to be stable in the gap (though the crossing (+1/−1) lies only 0.01 eV inside the valence band).", "Counting from the valence-band top, the study from r²SCAN+rVV10's energies, in HSE06's gap of 0.9 eV, has (+1/−1) at 0.04 eV. That puts (+1/−1) 0.84 eV below HSE06's conduction-band bottom. Not all of that study's levels are settled.", "At a charge of −1, it has 6 Sb at 2.93 to 3.25 Å and 3 Ga at 2.99 to 3.01 Å, where Ga had 4 Sb at 2.64 Å (of which 1 Sb is now 4.20 Å away), and lies 2.3 Å off the site, and one Sb atom has moved 0.7 Å towards the defect's site.", "At a charge of +1 it can rearrange, but the best such structure that was found misses being stable by 0.04 eV where it comes nearest: it has 6 Sb at 2.99 to 3.62 Å and 3 Ga at 3.63 Å, where Ga had 4 Sb at 2.64 Å, and lies 1.3 Å off the site, and 2 Sb atoms have moved 0.8 to 0.9 Å away from the defect's site.", "The defect's own relaxation in DD-RSH-CAM gained 0.03 eV at +1, 0.03 eV at 0 and 0.02 eV at −1.", "A shallow level's depth isn't the hybrid's own, since the model takes the mass and permittivity that the study in r²SCAN used."]}, "run_times": ["HSE06 single point, with a search for lower states, in our DFT code (54 atoms): 175 s on 8 vCPUs (AMD EPYC).", "HSE06 relaxation, with a search for lower states, in our DFT code, 4 runs (54 atoms): 77 to 623 s each on 8 vCPUs (AMD EPYC, Intel Xeon).", "HSE06 band edges of the host in our DFT code (2 atoms): 7 s on 16 vCPUs (AMD EPYC).", "DD-RSH-CAM single point, with a search for lower states, in our DFT code (54 atoms): 216 s on 8 vCPUs (AMD EPYC).", "DD-RSH-CAM relaxation, with a search for lower states, in our DFT code, 4 runs (54 atoms): 134 to 1,131 s each on 8 vCPUs (AMD EPYC, Intel Xeon).", "DD-RSH-CAM band edges of the host in our DFT code (2 atoms): 6 s on 16 vCPUs (AMD EPYC).", "HSE06 single point of a reference in our DFT code, 2 runs (1 to 4 atoms): 12 to 23 s each on 8 vCPUs (AMD EPYC).", "r²SCAN+rVV10 single point, with a search for lower states, in our DFT code, 3 runs (54 atoms): 44 to 62 s each on 8 vCPUs (AMD EPYC, Intel Xeon).", "r²SCAN+rVV10 single point of a reference in our DFT code, 2 runs (1 to 4 atoms): 6 to 8 s each on 8 vCPUs (AMD EPYC, Intel Xeon)."]}